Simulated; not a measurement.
{"formula": "RhAu3Zn6", "space_group": "P2_1/m", "property": "electric field gradients and quadrupole couplings", "method": {"name": "r²SCAN", "program": "dft", "known_error": "In our tests on 74 crystals, 83 quadrupole couplings of various elements lay typically 10% from the measured ones, and within 25% four times in five, though small ones can be far off."}, "notes": ["The gradients are for atoms at rest. Vzz is the tensor's principal value of largest size. A coupling is the size of eQVzz/h, for the isotope's tabulated quadrupole moment Q (Stone, IAEA, INDC(NDS)-0833, 2021). A site's number counts its element's sites in the structure's order. The gradients are calculated with harder PAW data than usual, which can change the gradients at elements other than Au by about a tenth.", "Spin–orbit coupling is left out, which can move the gradients at and beside Au. In our tests it moved some heavy elements' by next to nothing, and Bi's in Bi₂Se₃ by over half."], "caution": "Some of these results are doubtful; see the notes after them.", "structure": {"cell": {"a": 8.058, "b": 4.105, "c": 9.144, "beta": 98.03}, "sites": [["Rh", "2e", 0.0509, 0.25, 0.3796], ["Au", "2e", 0.2478, 0.25, 0.0222], ["Au", "2e", 0.4545, 0.25, 0.5996], ["Au", "2e", 0.6625, 0.25, 0.2084], ["Zn", "2e", 0.1396, 0.25, 0.6731], ["Zn", "2e", 0.3485, 0.25, 0.3084], ["Zn", "2e", 0.5405, 0.25, 0.902], ["Zn", "2e", 0.7763, 0.25, 0.5049], ["Zn", "2e", 0.8622, 0.25, 0.7928], ["Zn", "2e", 0.9443, 0.25, 0.0974]], "relaxed_in": "r²SCAN", "starting_structure": "a calculated one from the Alexandria database"}, "values": {"sites": {"Rh": {"Vzz_1e21_V_per_m2": -1.99, "asymmetry": 0.62}, "Zn1": {"Vzz_1e21_V_per_m2": -3.26, "asymmetry": 0.75, "isotope": "67Zn", "quadrupole_coupling_size_MHz": 9.62, "highest_NQR_line_MHz": 2.65}, "Zn2": {"Vzz_1e21_V_per_m2": -2.5, "asymmetry": 0.79, "isotope": "67Zn", "quadrupole_coupling_size_MHz": 7.38, "highest_NQR_line_MHz": 2.02}, "Zn3": {"Vzz_1e21_V_per_m2": 1.25, "asymmetry": 0.19, "isotope": "67Zn", "quadrupole_coupling_size_MHz": 3.67, "highest_NQR_line_MHz": 1.09}, "Zn4": {"Vzz_1e21_V_per_m2": -1.24, "asymmetry": 0.91, "isotope": "67Zn", "quadrupole_coupling_size_MHz": 3.67, "highest_NQR_line_MHz": 0.985}, "Zn5": {"Vzz_1e21_V_per_m2": 5.38, "asymmetry": 0.27, "isotope": "67Zn", "quadrupole_coupling_size_MHz": 15.9, "highest_NQR_line_MHz": 4.69}, "Zn6": {"Vzz_1e21_V_per_m2": -2.85, "asymmetry": 0.83, "isotope": "67Zn", "quadrupole_coupling_size_MHz": 8.41, "highest_NQR_line_MHz": 2.29}}}, "ground_state": {"method": "r²SCAN", "program": "dft", "energy_above_hull_meV_per_atom": 44, "magnetic_order": "none"}, "notes_on_the_results": {"notes": ["At Au1, a coarser mesh of k-points changes the gradient by 9%.", "At Au3, a coarser mesh of k-points changes the gradient by 21%.", "By Löwdin's projections, Au1's d orbitals hold 9.78 electrons, and dxy + dx²−y² − (dxz + dyz)/2 − dz² is −0.02, with z along the axis of Vzz; Au2's d orbitals hold 9.78 electrons, and dxy + dx²−y² − (dxz + dyz)/2 − dz² is −0.01, with z along the axis of Vzz; Au3's d orbitals hold 9.79 electrons, and dxy + dx²−y² − (dxz + dyz)/2 − dz² is 0.00, with z along the axis of Vzz. These counts move charge from anions to cations, so they compare only between sites with like neighbours, and to about 0.03 electron. A positive imbalance makes Vzz more positive, but uneven p orbitals, which aren't counted, often outweigh it.", "At Rh, Zn1, Zn2, Zn3, Zn4, Zn5 and Zn6, a coarser mesh of k-points may change the gradient by up to a quarter, or by 0.04 × 10²¹ V/m² where it is small.", "Where the asymmetry is near 1, Vzz's sign and axis say little.", "The remaining notes are on the crystal's structure and ground state.", "Started from a learned potential's guess instead, DFT relaxes the crystal into another form, with space group P2_1/m and 14.85 Å³ per atom, which is 13 meV per atom lower, and which the energy above the hull doesn't count."]}, "run_times": {"this_property": ["r²SCAN single point with electric field gradients, 2 runs (20 atoms, 800 eV cutoff): 2.2 min (294 k-points) and 4.0 min (616 k-points) on 16 vCPUs (Intel Xeon).", "r²SCAN single point (20 atoms, 320 k-points): 59 s on 16 vCPUs (Intel Xeon).", "Together these used 1.9 vCPU-hours."]}}